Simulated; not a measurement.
{"formula": "LaZrGa3", "space_group": "Cmcm", "property": "electric field gradients and quadrupole couplings", "method": {"name": "r²SCAN", "program": "dft", "known_error": "In our tests on 74 crystals, 83 quadrupole couplings of various elements lay typically 10% from the measured ones, and within 25% four times in five, though small ones can be far off."}, "notes": ["The gradients are for atoms at rest. Vzz is the tensor's principal value of largest size. A coupling is the size of eQVzz/h, for the isotope's tabulated quadrupole moment Q (Stone, IAEA, INDC(NDS)-0833, 2021). A site's number counts its element's sites in the structure's order."], "caution": "Some of these results are doubtful; see the notes after them.", "structure": {"cell": {"a": 4.217, "b": 25.294, "c": 4.108}, "sites": [["La", "4c", 0, 0.0771, 0.25], ["Zr", "4c", 0, 0.7943, 0.25], ["Ga", "4c", 0, 0.3738, 0.25], ["Ga", "4c", 0, 0.4747, 0.25], ["Ga", "4c", 0, 0.6846, 0.25]], "relaxed_in": "r²SCAN", "starting_structure": "a calculated one from the Alexandria database"}, "values": {"sites": {"La": {"Vzz_1e21_V_per_m2": 3.98, "asymmetry": 0.96, "isotope": "139La", "quadrupole_coupling_size_MHz": 19.8, "highest_NQR_line_MHz": 3.83}, "Zr": {"Vzz_1e21_V_per_m2": -5.75, "asymmetry": 0.05, "isotope": "91Zr", "quadrupole_coupling_size_MHz": 24.5, "highest_NQR_line_MHz": 7.33}, "Ga1": {"Vzz_1e21_V_per_m2": -5.71, "asymmetry": 0.14, "Vzz_axis": "along a", "isotope": "69Ga", "quadrupole_coupling_size_MHz": 23.6, "highest_NQR_line_MHz": 11.8}, "Ga2": {"Vzz_1e21_V_per_m2": -2.47, "asymmetry": 0.04, "Vzz_axis": "along c", "isotope": "69Ga", "quadrupole_coupling_size_MHz": 10.2, "highest_NQR_line_MHz": 5.11}, "Ga3": {"Vzz_1e21_V_per_m2": 1.54, "asymmetry": 0.05, "Vzz_axis": "along c", "isotope": "69Ga", "quadrupole_coupling_size_MHz": 6.36, "highest_NQR_line_MHz": 3.18}}}, "ground_state": {"method": "r²SCAN", "program": "dft", "energy_above_hull_meV_per_atom": 89, "magnetic_order": "none"}, "notes_on_the_results": {"notes": ["By Löwdin's projections, Ga1's p orbital along the axis of Vzz holds 0.92 electrons, and the two across it 0.73 each on average; Ga2's p orbital along the axis of Vzz holds 0.77 electrons, and the two across it 0.78 each on average; Ga3's p orbital along the axis of Vzz holds 0.78 electrons, and the two across it 0.88 each on average. These counts move charge from anions to cations, so they compare only between sites with like neighbours, and to about 0.03 electron. In our tests an imbalance of under 0.2 electron followed the gradient poorly.", "At La and Zr, a coarser mesh of k-points may change the gradient by up to a quarter, or by 0.04 × 10²¹ V/m² where it is small.", "Where the asymmetry is near 1, Vzz's sign and axis say little."]}, "run_times": {"this_property": ["r²SCAN single point with electric field gradients, 2 runs (10 atoms): 12 s (864 k-points) and 39 s (1,920 k-points) on 16 vCPUs.", "r²SCAN single point (10 atoms, 384 k-points): 48 s on 4 vCPUs (AMD EPYC).", "Together these used 17 vCPU-minutes."]}}